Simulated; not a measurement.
{"formula": "BaFeCoAs2", "space_group": "I-4m2", "property": "electric field gradients and quadrupole couplings", "method": {"name": "r²SCAN", "program": "dft", "known_error": "In our tests on 74 crystals, none a known magnet or with a U, 83 quadrupole couplings lay typically 10% from the measured ones, but small ones can be far off, and in four salts with nearly degenerate d orbitals Fe's Mössbauer splittings were mostly 1.6 to 3 times too large."}, "notes": ["The gradients are for atoms at rest. Vzz is the tensor's principal value of largest size. A coupling is the size of eQVzz/h, for the isotope's tabulated quadrupole moment Q (Stone, IAEA, INDC(NDS)-0833, 2021).", "The gradients are those of the magnetic state, whose order, uneven filling of the orbitals or slight distortion can give a site a gradient or an asymmetry that the structure's symmetry forbids. Where it makes a site's atoms differ, the largest is given. An NQR line leaves out the hyperfine field of that order, which would split it.", "The remaining notes are on the crystal's structure and ground state.", "r²SCAN puts the magnetic metals Cr, Fe and Co too low in energy beside many of their compounds, so one that has been made can seem unstable, most of all where that element is among its competing phases.", "r²SCAN can give a metal moments that are too large, or that the real one lacks, and can choose the wrong order."], "caution": "Some of these results are doubtful; see the notes after them.", "values": {"sites": {"Ba": {"Vzz_1e21_V_per_m2": -6.74, "asymmetry": 0.13, "isotope": "137Ba", "quadrupole_coupling_size_MHz": 38.5, "highest_NQR_line_MHz": 19.3}, "Fe": {"Vzz_1e21_V_per_m2": 1.04, "asymmetry": 0.58}, "Co": {"Vzz_1e21_V_per_m2": 5.87, "asymmetry": 0.61, "isotope": "59Co", "quadrupole_coupling_size_MHz": 59.6, "highest_NQR_line_MHz": 12.3}, "As": {"Vzz_1e21_V_per_m2": 1.72, "asymmetry": 0.92, "Vzz_axis": "at right angles to c", "isotope": "75As", "quadrupole_coupling_size_MHz": 13.0, "highest_NQR_line_MHz": 7.34}}}, "structure": {"cell": {"a": 3.998, "c": 12.99}, "sites": [["Ba", "2a", 0, 0, 0], ["Fe", "2c", 0, 0.5, 0.25], ["Co", "2d", 0, 0.5, 0.75], ["As", "4e", 0, 0, 0.3522]], "relaxed_in": "r²SCAN", "starting_structure": "a calculated one from the Alexandria database"}, "ground_state": {"method": "r²SCAN", "program": "dft", "energy_above_hull_meV_per_atom": 48, "magnetic_order": "antiferromagnetic"}, "notes_on_the_results": {"notes": ["By Löwdin's projections, As's p orbital along the axis of Vzz holds 1.33 electrons, and the two across it 1.34 each on average. These counts move charge from anions to cations, so they compare only between sites with like neighbours, and to about 0.03 electron. In our tests an imbalance of under 0.2 electron followed the gradient poorly.", "At Ba, Fe and Co, a coarser mesh of k-points may change the gradient by up to a quarter, or by 0.04 × 10²¹ V/m² where it is small.", "Where the asymmetry is near 1, Vzz's sign and axis say little.", "The remaining notes are on the crystal's structure and ground state.", "In its magnetic order, a distortion strains the crystal by up to 1.2%, which is averaged out in the structure that is given."]}, "run_times": {"this_property": ["r²SCAN single point with electric field gradients, 2 runs (10 atoms, spin-polarised): 2.0 min (900 k-points) and 3.9 min (2,112 k-points) on 16 vCPUs (AMD EPYC).", "r²SCAN single point (10 atoms, 512 k-points, spin-polarised): 1.8 min on 16 vCPUs (Intel Xeon).", "Together these used 2.1 vCPU-hours."]}}